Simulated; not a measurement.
{"formula": "Ag2CdSiSe2S2", "space_group": "C2", "property": "electric field gradients and quadrupole couplings", "method": {"name": "r²SCAN", "program": "dft", "known_error": "In our tests on 74 crystals, 83 quadrupole couplings of various elements lay typically 10% from the measured ones, and within 25% four times in five, though small ones can be far off."}, "notes": ["The gradients are for atoms at rest. Vzz is the tensor's principal value of largest size. A coupling is the size of eQVzz/h, for the isotope's tabulated quadrupole moment Q (Stone, IAEA, INDC(NDS)-0833, 2021).", "The remaining notes are on the crystal's structure and ground state.", "r²SCAN puts Cu's and Ag's filled d levels too high, so such a compound's gap is typically 0.6 to 1.1 eV too narrow, and can close."], "structure": {"cell": {"a": 13.061, "b": 5.675, "c": 5.685, "beta": 115.06}, "sites": [["Ag", "4c", 0.2498, 0, 0.2875], ["Cd", "2a", 0, 0.5184, 0], ["Si", "2b", 0, 0.0255, 0.5], ["Se", "4c", 0.1207, 0.7959, 0.8344], ["S", "4c", 0.1065, 0.2337, 0.3819]], "relaxed_in": "r²SCAN", "starting_structure": "a calculated one from the Open Quantum Materials Database"}, "values": {"sites": {"Ag": {"Vzz_1e21_V_per_m2": -5.61, "asymmetry": 0.18}, "Cd": {"Vzz_1e21_V_per_m2": 8.59, "asymmetry": 0.03}, "Si": {"Vzz_1e21_V_per_m2": -0.5, "asymmetry": 0.78}, "Se": {"Vzz_1e21_V_per_m2": 23.7, "asymmetry": 0.52}, "S": {"Vzz_1e21_V_per_m2": 10.3, "asymmetry": 0.57, "Vzz_axis": "towards a neighbouring Si", "isotope": "33S", "quadrupole_coupling_size_MHz": 17.2, "highest_NQR_line_MHz": 9.08}}}, "ground_state": {"method": "r²SCAN", "program": "dft", "energy_above_hull_meV_per_atom": 33, "magnetic_order": "none"}, "notes_on_the_results": {"notes": ["By Löwdin's projections, S's p orbital along the axis of Vzz holds 1.40 electrons, and the two across it 1.75 each on average. These counts move charge from anions to cations, so they compare only between sites with like neighbours, and to about 0.03 electron. In our tests such counts followed large changes of a gradient, but not always those of about 10%."]}, "run_times": {"this_property": ["r²SCAN single point with electric field gradients (8 atoms, 200 k-points): 19 s on 4 vCPUs (AMD EPYC).", "r²SCAN single point (8 atoms, 200 k-points): 22 s on 4 vCPUs (AMD EPYC).", "Together these used 2.7 vCPU-minutes."]}}